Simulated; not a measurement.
{"formula": "SrOsCl6", "space_group": "R-3m", "property": "band gap", "method": {"name": "HSE06, without phonons or spin–orbit coupling", "program": "dft", "known_error": "In our one test on a magnet of a 4d or 5d metal HSE06's gap was about 2 eV wider than the measured one, and in 44 magnetic insulators of 3d metals it missed by 0.7 eV on average."}, "notes": ["Whether the gap is direct is judged in the zone of the magnetic cell, which is twice as large as the crystal's primitive cell and folds its bands.", "HSE06 with spin–orbit coupling isn't set up here for magnets.", "Spin–orbit coupling, which is left out, may change this gap.", "The remaining notes are on the crystal's structure and ground state.", "The magnetic orders were compared without spin–orbit coupling, which is strong on Os, and can change which is lowest.", "r²SCAN+rVV10 can choose the wrong magnetic order, or give one to a crystal that really has none."], "caution": "The crystal's structure or ground state is in some doubt; see the notes after the results.", "values": {"band_gap_eV": 1.64, "gap_type": "indirect", "least_direct_gap_eV": 1.76, "band_gap_with_spin_orbit_eV": null}, "structure": {"cell": {"a": 9.27, "c": 7.905}, "sites": [["Sr", "3a", 0, 0, 0], ["Os", "3b", 0, 0, 0.5], ["Cl", "18h", 0.116, 0.884, 0.6753]], "relaxed_in": "r²SCAN+rVV10", "starting_structure": "a calculated one, made by putting other elements into a structure from the Materials Project or the Crystallography Open Database and relaxing it with the learned potential PET-OMat"}, "ground_state": {"method": "r²SCAN+rVV10", "program": "dft", "energy_above_hull_meV_per_atom": 75, "band_gap_eV": 0.51, "band_gap_with_spin_orbit_eV": 0.09, "magnetic_order": "antiferromagnetic"}, "notes_on_the_results": {"notes": ["The remaining notes are on the crystal's structure and ground state.", "The crystal's relaxation moved far from the starting structure.", "The crystal's strongest bonds, judged by their lengths, formed chains before its relaxation, and now form a three-dimensional network.", "By the formula's charges, its Os has four 5d electrons, and in an octahedron spin–orbit coupling usually leaves such an ion with no moment (J = 0). So the real crystal may well have no moments on Os, and no order of them. In our tests K₂OsBr₆ and Ba₂YIrO₆ kept their moments even with the coupling, though both are really non-magnetic (Warzanowski et al., doi:10.1103/PhysRevB.108.125120, 2023; and Hammerath et al., arXiv:1707.06027, 2017)."]}, "run_times": {"this_property": ["HSE06 single point with band energies (16 atoms, 3×3×3 k-mesh, bands at 4 k-points, spin-polarised): 2.1 min on 16 vCPUs (Intel Xeon)."]}}